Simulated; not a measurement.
{"formula": "RbGdP4O12", "space_group": "P2_1/c", "property": "effective masses", "method": {"name": "r²SCAN without spin–orbit coupling or phonons, as the bare bands' conductivity masses, averaged over each edge's carriers at 300 K", "program": "The DFT code and BoltzTraP2 26.3.1"}, "notes": ["A carrier's mass is the harmonic mean over directions.", "The distance to the next band is the least at one k-point, among the states within 0.1 eV of the edge.", "A density-of-states mass is that of one band with both spins which would hold as many carriers.", "Spin–orbit coupling on its heavy atoms can change the masses markedly.", "The moments are held in their order, which a real crystal may have lost at 300 K. Another order, even of nearly the same energy, can halve or double a heavy mass.", "Values are capped at 50 mₑ. A heavier mass is only rough, and the interpolation's noise can make it far too light.", "Coordinates of k are in the reciprocal axes of the conventional cell.", "The remaining notes are on the crystal's structure and ground state.", "The gap in r²SCAN is typically 20 to 30% too narrow, by our tests.", "r²SCAN can choose the wrong magnetic order, or give one to a crystal that really has none."], "caution": "Some of these results are doubtful; see the notes after them.", "values": {"electron_mass_mₑ": "over 50", "electron_masses_by_direction_mₑ": {"at 6° from a": "over 50", "along b": "over 50", "at 6° from the normal to the ab plane": "over 50"}, "electron_density_of_states_mass_mₑ": 45, "effective_density_of_conduction_states_at_300_K_per_cm3": 7.6e+21, "conduction_bottom_at": "zone-boundary point k = (0, 0, 0.5)", "distance_to_the_next_conduction_band_of_its_spin_eV": 0.0, "distance_to_the_conduction_bottom_of_the_other_spin_eV": 0.97, "hole_mass_mₑ": 31, "hole_masses_by_direction_mₑ": {"at 4° from a": 16, "along b": 37, "at 4° from the normal to the ab plane": "over 50"}, "hole_density_of_states_mass_mₑ": 13, "effective_density_of_valence_states_at_300_K_per_cm3": 1.2e+21, "valence_top_at": "near k = (0, 0.33, 0)", "distance_to_the_next_valence_band_of_its_spin_eV": 0.0, "distance_to_the_valence_top_of_the_other_spin_eV": 0.03}, "structure": {"cell": {"a": 10.383, "b": 8.962, "c": 12.834, "beta": 124.71}, "sites": [["Rb", "4e", 0.2387, 0.0664, 0.0434], ["Gd", "4e", 0.3159, 0.7273, 0.8167], ["P", "4e", 0.0246, 0.0253, 0.2768], ["P", "4e", 0.1979, 0.6068, 0.0225], ["P", "4e", 0.3228, 0.172, 0.363], ["P", "4e", 0.3864, 0.0941, 0.7408], ["O", "4e", 0.0382, 0.5462, 0.8979], ["O", "4e", 0.0694, 0.5853, 0.7156], ["O", "4e", 0.1334, 0.5937, 0.3043], ["O", "4e", 0.154, 0.1558, 0.3401], ["O", "4e", 0.1614, 0.7092, 0.0938], ["O", "4e", 0.2647, 0.0496, 0.5958], ["O", "4e", 0.2761, 0.208, 0.7534], ["O", "4e", 0.2997, 0.6618, 0.9838], ["O", "4e", 0.3675, 0.0317, 0.3293], ["O", "4e", 0.4244, 0.5378, 0.3241], ["O", "4e", 0.4267, 0.2422, 0.4897], ["O", "4e", 0.482, 0.6798, 0.745]], "relaxed_in": "r²SCAN", "starting_structure": "a measured one from the Crystallography Open Database"}, "ground_state": {"method": "r²SCAN", "program": "dft", "energy_above_hull_meV_per_atom": 0, "magnetic_order": "ferromagnetic", "kind_of_order_is_decided_in_this_method": false}, "notes_on_the_results": {"notes": ["Electrons, whose edge lies at the zone-boundary point k = (0, 0, 0.5): 1300 mₑ at 6° from a, 1400 along b and 3600 at 6° from the normal to the ab plane, with a harmonic mean of 1700. Their density-of-states mass, that of one band with both spins which would hold as many carriers as all their valleys do, is 45.1 mₑ. Two bands of one spin meet at the edge, to within 5 meV. The other spin's edge lies about 0.97 eV higher.", "Holes, whose edge lies at a point near k = (0, 0.33, 0): 15.5 mₑ at 4° from a, 36.8 along b and 170 at 4° from the normal to the ab plane, with a harmonic mean of 30.7. Their density-of-states mass, that of one band with both spins which would hold as many carriers as all their valleys do, is 13.4 mₑ. At the edge's own wavevector, the next band of its spin lies 0.02 eV lower. Among the states within 0.1 eV of the edge, that vertical distance falls to zero. The other spin's edge lies about 0.03 eV lower.", "HSE06 puts the conduction bottom at Γ, so the electrons' masses may differ from these.", "The conduction bottom is probably gadolinium's empty 4f level, as it chiefly was in 161 of the 162 similar crystals with such heavy electrons whose edges we analysed. The electrons' masses then depend strongly on where that level falls, and in one repeat a second code's was nearly three times as heavy.", "The interpolation failed our checks on a uniform k-mesh of 60 points, so these masses are from one of 160, with any finer points near the band edges.", "The remaining notes are on the crystal's structure and ground state.", "The magnetic order is undecided, since the lowest states are too close to rank with confidence."], "on_the_method": {"known_error": "We have no test on magnets or on bands as narrow as its electrons' and holes', whose masses depend strongly on the functional, and whose real carriers often hop as small polarons."}}, "run_times": {"this_property": ["r²SCAN single point with band energies, 21 runs (72 atoms, 48 k-points, spin-polarised): from 52 s (bands at 2 k-points) to 4.6 min (bands at 104 k-points) on 16 vCPUs (AMD EPYC), summing to 74 min.", "BoltzTraP2, band interpolation and Boltzmann transport, 2 runs (72 atoms, 62 bands): 7 s (76 irreducible k-points) and 10 s (472 irreducible k-points) on 4 vCPUs (Intel Xeon).", "Together these used 20 vCPU-hours."]}}